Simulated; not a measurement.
{"formula": "Ca6AlN5", "space_group": "P6_3/mcm", "property": "electric field gradients and quadrupole couplings", "method": {"name": "r²SCAN", "program": "dft", "known_error": "In our tests on 74 crystals, 83 quadrupole couplings of various elements lay typically 10% from the measured ones, and within 25% four times in five, though small ones can be far off."}, "notes": ["The gradients are for atoms at rest. Vzz is the tensor's principal value of largest size. A coupling is the size of eQVzz/h, for the isotope's tabulated quadrupole moment Q (Stone, IAEA, INDC(NDS)-0833, 2021). A site's number counts its element's sites in the structure's order."], "values": {"sites": {"Ca": {"Vzz_1e21_V_per_m2": 2.86, "asymmetry": 0.46, "isotope": "43Ca", "quadrupole_coupling_size_MHz": 2.82, "highest_NQR_line_MHz": 0.59}, "Al": {"Vzz_1e21_V_per_m2": 8.01, "asymmetry": 0.0, "Vzz_axis": "along c", "isotope": "27Al", "quadrupole_coupling_size_MHz": 28.4, "highest_NQR_line_MHz": 8.52}, "N1": {"Vzz_1e21_V_per_m2": -1.25, "asymmetry": 0.0, "isotope": "14N", "quadrupole_coupling_size_MHz": 0.62, "highest_NQR_line_MHz": 0.465}, "N2": {"Vzz_1e21_V_per_m2": 1.78, "asymmetry": 0.53, "isotope": "14N", "quadrupole_coupling_size_MHz": 0.88, "highest_NQR_line_MHz": 0.776}}}, "structure": {"cell": {"a": 6.282, "c": 12.116}, "sites": [["Ca", "12k", 0.4132, 0, 0.1232], ["Al", "2a", 0, 0, 0.25], ["N", "4d", "1/3", "2/3", 0], ["N", "6g", 0.7118, 0, 0.25]], "relaxed_in": "r²SCAN", "starting_structure": "a guess, made by putting other elements into another crystal's structure, and relaxing or resizing it with learned potentials"}, "ground_state": {"method": "r²SCAN", "program": "dft", "energy_above_hull_meV_per_atom": 8, "magnetic_order": "none"}, "notes_on_the_results": {"notes": ["By Löwdin's projections, Al's p orbital along the axis of Vzz holds 0.58 electrons, and the two across it 0.57 each on average. These counts move charge from anions to cations, so they compare only between sites with like neighbours, and to about 0.03 electron. In our tests an imbalance of under 0.2 electron followed the gradient poorly.", "The remaining notes are on the crystal's structure and ground state.", "At its size, the gap in r²SCAN is typically 20 to 40% too narrow, by our tests, and can be under half the real one."]}, "run_times": {"this_property": ["r²SCAN single point with electric field gradients (24 atoms, 108 k-points): 12 s on 4 vCPUs (AMD EPYC).", "r²SCAN single point (24 atoms, 108 k-points): 17 s on 4 vCPUs (AMD EPYC).", "Together these used 1.9 vCPU-minutes."]}}